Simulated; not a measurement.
{"formula": "Al2GeSe", "space_group": "I-42d", "property": "elastic stiffness", "method": {"name": "r²SCAN, from the stresses under strains of about 1% with the atoms relaxed, at 0 K", "program": "dft", "known_error": "In our tests of r²SCAN on semiconductors and insulators without moments, the bulk modulus was typically 6% from the measured one (167 crystals), and the shear modulus 4%, mostly too high (57)."}, "notes": ["The constants are the independent ones, in Voigt's notation, with x along a and y in the plane of a and b.", "The first three moduli are a polycrystal's, as Hill's means of Reuss's and Voigt's bounds, and they give the sound speeds and the Debye temperature. The hydrostatic bulk modulus is a single crystal's, in the limit of zero pressure. The minimum conductivity is Cahill's estimate of what vibrations alone would carry in the same solid fully disordered, at high temperature, and isn't the crystal's.", "An elastically stable crystal can still have unstable vibrations.", "The remaining notes are on the crystal's structure and ground state.", "The gap in r²SCAN is typically 20 to 30% too narrow, by our tests."], "values": {"bulk_modulus_GPa": 62.9, "shear_modulus_GPa": 35.6, "young_modulus_GPa": 89.8, "poisson_ratio": 0.26, "elastically_stable": true, "elastic_constants_GPa": {"C11": 92.9, "C12": 49.3, "C13": 45.5, "C33": 99.6, "C44": 45.2, "C66": 48.6}, "density_g_per_cm3": 3.6, "hydrostatic_bulk_modulus_GPa": 62.9, "bulk_modulus_bounds_GPa": [62.9, 62.9], "shear_modulus_bounds_GPa": [33.7, 37.5], "universal_anisotropy_index": 0.56, "bulk_over_shear_modulus": 1.77, "young_moduli_along_x_y_z_GPa": [60.8, 60.8, 70.5], "linear_compressibilities_along_x_y_z_per_TPa": [5.4, 5.4, 5.11], "longitudinal_sound_speed_km_per_s": 5.54, "transverse_sound_speed_km_per_s": 3.14, "mean_sound_speed_km_per_s": 3.49, "debye_temperature_K": 362, "minimum_lattice_thermal_conductivity_W_per_m_K": 0.8}, "structure": {"cell": {"a": 5.723, "c": 11.576}, "sites": [["Al", "8d", 0.2316, 0.25, 0.125], ["Ge", "4a", 0, 0, 0], ["Se", "4b", 0, 0, 0.5]], "relaxed_in": "r²SCAN", "starting_structure": "a calculated one from the Alexandria database"}, "ground_state": {"method": "r²SCAN", "program": "dft", "energy_above_hull_meV_per_atom": 13, "magnetic_order": "none"}, "run_times": {"this_property": ["r²SCAN relaxation in a fixed cell for the elastic constants, 2 runs (8 atoms, 5×5×5 k-mesh): 12 s (5 steps) and 52 s (4 steps) on 16 vCPUs (AMD EPYC).", "r²SCAN relaxation in a fixed cell for the elastic constants, 2 runs (8 atoms, 5×5×5 k-mesh, 4 steps): 22 to 49 s each on 4 vCPUs.", "Together these used 22 vCPU-minutes."]}}